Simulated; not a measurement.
{"formula": "YFeCo3B", "space_group": "P6/mmm", "property": "electric field gradients and quadrupole couplings", "method": {"name": "r²SCAN", "program": "dft", "known_error": "In our tests on 74 crystals, none a known magnet or with a U, 83 quadrupole couplings lay typically 10% from the measured ones, but small ones can be far off, and in four salts with nearly degenerate d orbitals Fe's Mössbauer splittings were mostly 1.6 to 3 times too large."}, "notes": ["The gradients are for atoms at rest. Vzz is the tensor's principal value of largest size. A coupling is the size of eQVzz/h, for the isotope's tabulated quadrupole moment Q (Stone, IAEA, INDC(NDS)-0833, 2021). A site's number counts its element's sites in the structure's order.", "The gradients are those of the magnetic state, whose order, uneven filling of the orbitals or slight distortion can give a site a gradient or an asymmetry that the structure's symmetry forbids. Where it makes a site's atoms differ, the largest is given. An NQR line leaves out the hyperfine field of that order, which would split it.", "The remaining notes are on the crystal's structure and ground state.", "r²SCAN puts the magnetic metals Cr, Fe and Co too low in energy beside many of their compounds, so one that has been made can seem unstable, most of all where that element is among its competing phases.", "r²SCAN can give a metal moments that are too large, or that the real one lacks, and can choose the wrong order."], "caution": "Some of these results are doubtful; see the notes after them.", "structure": {"cell": {"a": 5.061, "c": 6.804}, "sites": [["Y", "1a", 0, 0, 0], ["Y", "1b", 0, 0, 0.5], ["Fe", "2c", "1/3", "2/3", 0], ["Co", "6i", 0.5, 0, 0.2869], ["B", "2d", "1/3", "2/3", 0.5]], "relaxed_in": "r²SCAN", "starting_structure": "a calculated one from the Materials Project"}, "values": {"sites": {"Y1": {"Vzz_1e21_V_per_m2": 7.06, "asymmetry": 0.0}, "Y2": {"Vzz_1e21_V_per_m2": 9.04, "asymmetry": 0.0}, "Fe": {"Vzz_1e21_V_per_m2": -5.66, "asymmetry": 0.0}, "Co": {"Vzz_1e21_V_per_m2": 3.34, "asymmetry": 0.19, "isotope": "59Co", "quadrupole_coupling_size_MHz": 33.9, "highest_NQR_line_MHz": 7.24}, "B": {"Vzz_1e21_V_per_m2": -0.29, "asymmetry": 0.0, "Vzz_axis": "along c", "isotope": "11B", "quadrupole_coupling_size_MHz": 0.283, "highest_NQR_line_MHz": 0.142}}}, "ground_state": {"method": "r²SCAN", "program": "dft", "energy_above_hull_meV_per_atom": 74, "magnetic_order": "antiferromagnetic"}, "notes_on_the_results": {"notes": ["By Löwdin's projections, B's p orbital along the axis of Vzz holds 1.00 electrons, and the two across it 0.94 each on average. These counts move charge from anions to cations, so they compare only between sites with like neighbours, and to about 0.03 electron. In our tests an imbalance of under 0.2 electron followed the gradient poorly.", "At Y1, Y2, Fe and Co, a coarser mesh of k-points may change the gradient by up to a quarter, or by 0.04 × 10²¹ V/m² where it is small."]}, "run_times": {"this_property": ["r²SCAN single point with electric field gradients, 2 runs (24 atoms, spin-polarised): 28 s (400 k-points) and 54 s (845 k-points) on 16 vCPUs (AMD EPYC).", "r²SCAN single point (24 atoms, 400 k-points, spin-polarised): 47 s on 16 vCPUs (AMD EPYC).", "Together these used 34 vCPU-minutes."]}}